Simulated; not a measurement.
{"series": "Responses to fields and strains: ZrO2 with 2 Sr on cation sites and 2 anion vacancies, in a cell of 32 formula units, as a (001) film", "what_changes": "the strain", "about": "These values are gathered from the members' own records, and the series may have further members that aren't given here. A pair of members is compared in the methods that have both. The methods disagree on it if two put it in opposite orders, each by more than any stated margin, and it's otherwise too close to tell if one is within that margin. Signs are counted likewise. A percentage is null where the mean size is within the margin. Agreement between methods doesn't show that they're right.", "quantities": [{"quantity": "the polar phase's static permittivity normal to the film", "methods_and_checks": ["DFT, for one domain at 0 K, from structures that the learned potential PET-MAD proposed. Each functional has its own relaxations. Against measurements, the static permittivity of stress-free cells in r²SCAN+rVV10 had errors of −31 to +145% (8 values) in HfO2 and its alloys and −11 to +27% (6 values) in ZrO2 and its alloys."], "members": [{"member": "-2%", "r²SCAN+rVV10": 28.3, "r²SCAN": 28.7, "PBEsol": 29.2, "LDA": 29.2}, {"member": "0%", "r²SCAN+rVV10": 28.8, "r²SCAN": 29.7, "PBEsol": 29.6, "LDA": 28.3}, {"member": "2%", "r²SCAN+rVV10": 30.9, "r²SCAN": 32.4, "PBEsol": 31.8, "LDA": 29.2}], "agreement": {"margin": 0.3, "all methods": {"on_each_member's_sign": {"agree": 3, "disagree": 0}, "on_each_pair's_order": {"agree": 1, "disagree": 1, "too_close_to_tell": 1}}, "r²SCAN against r²SCAN+rVV10": {"on_each_member's_sign": {"agree": 3, "disagree": 0}, "on_each_pair's_order": {"agree": 3, "disagree": 0}, "mean_difference": 0.933, "mean_absolute_difference_as_percent_of_the_mean_size": 3.2, "mean_absolute_difference_in_changes_between_members_as_percent_of_their_mean_size": 42.3}, "PBEsol against r²SCAN+rVV10": {"on_each_member's_sign": {"agree": 3, "disagree": 0}, "on_each_pair's_order": {"agree": 3, "disagree": 0}, "mean_difference": 0.867, "mean_absolute_difference_as_percent_of_the_mean_size": 3.0, "mean_absolute_difference_in_changes_between_members_as_percent_of_their_mean_size": 3.8}, "LDA against r²SCAN+rVV10": {"on_each_member's_sign": {"agree": 3, "disagree": 0}, "on_each_pair's_order": {"agree": 1, "disagree": 1, "too_close_to_tell": 1}, "mean_difference": -0.433, "mean_absolute_difference_as_percent_of_the_mean_size": 3.5, "mean_absolute_difference_in_changes_between_members_as_percent_of_their_mean_size": 100.0}}}, {"quantity": "the polar phase's e33, in C/m²", "methods_and_checks": ["DFT, for one domain at 0 K, from structures that the learned potential PET-MAD proposed. Each functional has its own relaxations. Signs are for an axis along the polarisation, as counted from the fluorite structure. This quantity wasn't checked against measurements in HfO2 or ZrO2."], "members": [{"member": "-2%", "r²SCAN": -0.84, "PBEsol": -1.01, "LDA": -1.44}, {"member": "0%", "r²SCAN": -1.38, "PBEsol": -1.45, "LDA": -1.73}, {"member": "2%", "r²SCAN": -2.0, "PBEsol": -2.0, "LDA": -2.14}]}, {"quantity": "the polar phase's d33 with its plane clamped, in pm/V", "methods_and_checks": ["DFT, for one domain at 0 K, from structures that the learned potential PET-MAD proposed. Each functional has its own relaxations. Signs are for an axis along the polarisation, as counted from the fluorite structure. This quantity wasn't checked against measurements in HfO2 or ZrO2."], "members": [{"member": "-2%", "r²SCAN": -2.32, "PBEsol": -2.86, "LDA": -3.89}, {"member": "0%", "r²SCAN": -4.1, "PBEsol": -4.42, "LDA": -5.06}, {"member": "2%", "r²SCAN": -6.6, "PBEsol": -6.69, "LDA": -6.87}]}, {"quantity": "the tetragonal phase's static permittivity normal to the film, with its fourfold axis in the film's plane", "methods_and_checks": ["DFT, for one domain at 0 K, from structures that the learned potential PET-MAD proposed. Each functional has its own relaxations. Against measurements, the static permittivity of stress-free cells in r²SCAN+rVV10 had errors of −31 to +145% (8 values) in HfO2 and its alloys and −11 to +27% (6 values) in ZrO2 and its alloys."], "members": [{"member": "-2%", "r²SCAN+rVV10": 52.1, "r²SCAN": 71.7, "PBEsol": 55.1, "LDA": 40.0}, {"member": "0%", "note": "In r²SCAN+rVV10, r²SCAN and PBEsol the tetragonal cell has distorted with the cell's own period, and only 44% of the Hf and Zr that could have eight bonds keep them. That can halve its permittivity. The other methods are in a less distorted form.", "r²SCAN+rVV10": 44.3, "r²SCAN": 40.9, "PBEsol": 40.9, "LDA": 84.6}], "agreement": {"margin": 0.4, "all methods": {"on_each_member's_sign": {"agree": 2, "disagree": 0}, "on_each_pair's_order": {"agree": 0, "disagree": 1}}, "r²SCAN against r²SCAN+rVV10": {"on_each_member's_sign": {"agree": 2, "disagree": 0}, "on_each_pair's_order": {"agree": 1, "disagree": 0}, "mean_difference": 8.1, "mean_absolute_difference_as_percent_of_the_mean_size": 23.9, "mean_absolute_difference_in_changes_between_members_as_percent_of_their_mean_size": 294.9}, "PBEsol against r²SCAN+rVV10": {"on_each_member's_sign": {"agree": 2, "disagree": 0}, "on_each_pair's_order": {"agree": 1, "disagree": 0}, "mean_difference": -0.2, "mean_absolute_difference_as_percent_of_the_mean_size": 6.6, "mean_absolute_difference_in_changes_between_members_as_percent_of_their_mean_size": 82.1}, "LDA against r²SCAN+rVV10": {"on_each_member's_sign": {"agree": 2, "disagree": 0}, "on_each_pair's_order": {"agree": 0, "disagree": 1}, "mean_difference": 14.1, "mean_absolute_difference_as_percent_of_the_mean_size": 54.4, "mean_absolute_difference_in_changes_between_members_as_percent_of_their_mean_size": 671.8}}}, {"quantity": "the monoclinic phase's static permittivity normal to the film, with its long axis (when stress-free) along the film's normal and its twofold axis in the film's plane", "methods_and_checks": ["DFT, for one domain at 0 K, from structures that the learned potential PET-MAD proposed. Each functional has its own relaxations. Against measurements, the static permittivity of stress-free cells in r²SCAN+rVV10 had errors of −31 to +145% (8 values) in HfO2 and its alloys and −11 to +27% (6 values) in ZrO2 and its alloys."], "members": [{"member": "-2%", "r²SCAN+rVV10": 17.2, "r²SCAN": 17.3, "PBEsol": 17.7, "LDA": 17.1}, {"member": "0%", "r²SCAN+rVV10": 17.0, "r²SCAN": 17.5, "PBEsol": 17.6, "LDA": 16.5}], "agreement": {"margin": 0.2, "all methods": {"on_each_member's_sign": {"agree": 2, "disagree": 0}, "on_each_pair's_order": {"agree": 0, "disagree": 0, "too_close_to_tell": 1}}, "r²SCAN against r²SCAN+rVV10": {"on_each_member's_sign": {"agree": 2, "disagree": 0}, "on_each_pair's_order": {"agree": 0, "disagree": 0, "too_close_to_tell": 1}, "mean_difference": 0.3, "mean_absolute_difference_as_percent_of_the_mean_size": 1.8, "mean_absolute_difference_in_changes_between_members_as_percent_of_their_mean_size": null}, "PBEsol against r²SCAN+rVV10": {"on_each_member's_sign": {"agree": 2, "disagree": 0}, "on_each_pair's_order": {"agree": 0, "disagree": 0, "too_close_to_tell": 1}, "mean_difference": 0.55, "mean_absolute_difference_as_percent_of_the_mean_size": 3.2, "mean_absolute_difference_in_changes_between_members_as_percent_of_their_mean_size": null}, "LDA against r²SCAN+rVV10": {"on_each_member's_sign": {"agree": 2, "disagree": 0}, "on_each_pair's_order": {"agree": 0, "disagree": 0, "too_close_to_tell": 1}, "mean_difference": -0.3, "mean_absolute_difference_as_percent_of_the_mean_size": 1.8, "mean_absolute_difference_in_changes_between_members_as_percent_of_their_mean_size": null}}}]}